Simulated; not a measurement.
{"formula": "HfRh2Al5", "space_group": "I4/mmm", "property": "electric field gradients and quadrupole couplings", "method": {"name": "r²SCAN", "program": "dft", "known_error": "In our tests on 74 crystals, 83 quadrupole couplings of various elements lay typically 10% from the measured ones, and within 25% four times in five, though small ones can be far off."}, "notes": ["The gradients are for atoms at rest. Vzz is the tensor's principal value of largest size. A coupling is the size of eQVzz/h, for the isotope's tabulated quadrupole moment Q (Stone, IAEA, INDC(NDS)-0833, 2021). A site's number counts its element's sites in the structure's order.", "Spin–orbit coupling is left out, which can move the gradients at and beside Hf. In our tests it moved some heavy elements' by next to nothing, and Bi's in Bi₂Se₃ by over half."], "caution": "Some of these results are doubtful; see the notes after them.", "values": {"sites": {"Hf": {"Vzz_1e21_V_per_m2": -4.39, "asymmetry": 0.0, "isotope": "177Hf", "quadrupole_coupling_size_MHz": 358, "highest_NQR_line_MHz": 76.7}, "Rh": {"Vzz_1e21_V_per_m2": 1.11, "asymmetry": 0.0}, "Al1": {"Vzz_1e21_V_per_m2": 3.17, "asymmetry": 0.0, "Vzz_axis": "along c", "isotope": "27Al", "quadrupole_coupling_size_MHz": 11.2, "highest_NQR_line_MHz": 3.37}, "Al2": {"Vzz_1e21_V_per_m2": 2.29, "asymmetry": 0.17, "Vzz_axis": "at right angles to c", "isotope": "27Al", "quadrupole_coupling_size_MHz": 8.11, "highest_NQR_line_MHz": 2.42}}}, "structure": {"cell": {"a": 4.06, "c": 14.858}, "sites": [["Hf", "2a", 0, 0, 0], ["Rh", "4e", 0, 0, 0.2385], ["Al", "2b", 0, 0, 0.5], ["Al", "8g", 0, 0.5, 0.1441]], "relaxed_in": "r²SCAN", "starting_structure": "a calculated one from the Alexandria database"}, "ground_state": {"method": "r²SCAN", "program": "dft", "energy_above_hull_meV_per_atom": 69, "magnetic_order": "none"}, "notes_on_the_results": {"notes": ["By Löwdin's projections, Al1's p orbital along the axis of Vzz holds 0.58 electrons, and the two across it 0.78 each on average; Al2's p orbital along the axis of Vzz holds 0.66 electrons, and the two across it 0.77 each on average. These counts move charge from anions to cations, so they compare only between sites with like neighbours, and to about 0.03 electron. In our tests an imbalance of under 0.2 electron followed the gradient poorly.", "At Hf and Rh, a coarser mesh of k-points may change the gradient by up to a quarter, or by 0.04 × 10²¹ V/m² where it is small."]}, "run_times": {"this_property": ["r²SCAN single point with electric field gradients (8 atoms, 3,200 k-points): 9 s on 16 vCPUs (AMD EPYC).", "r²SCAN single point with electric field gradients (8 atoms, 1,728 k-points): 26 s on 4 vCPUs (AMD EPYC).", "r²SCAN single point (8 atoms, 800 k-points): 14 s on 4 vCPUs (AMD EPYC).", "Together these used 5.1 vCPU-minutes."]}}